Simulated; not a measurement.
{"formula": "KEuBr3", "space_group": "Cmcm", "property": "orbital make-up of the electronic states", "method": {"name": "r²SCAN+rVV10, with Löwdin's projections of the states", "program": "our DFT code", "known_error": "In our tests on 61 crystals, our DFT code and VASP agreed within 0.05 eV on a centre and 1 point on a share nine times in ten, but another choice of orbitals often changes a share by 10 to 60% of itself, and typically moves a centre by 0.1 eV, or by 0.3 for an early metal's d and 0.7 for a metal's p."}, "notes": ["Our DFT code projects the states on free atoms' orbitals, made orthogonal by Löwdin's method, and our own script averages over energy, so counts and shares are approximate.", "A shell's centre is the mean energy of the middle 80% of its filled states, over all its element's atoms, and its marks are the means around their 10% and 90% points. Its count includes its share of the bonds, so a formally empty shell has one too.", "Energies are from the valence-band top, and states are counted down to −12 eV, or −17 for K 3p, Eu 5d and Br 4p. A shell may have gaps between its marks, so its centre is a mean and needn't be a level. Weight in a distant band can pull a mark far out, and the centre too.", "The shares of the highest filled and the lowest empty state are means over any states that are degenerate with them. Those within 0.3 eV can differ, since a flatter band nearby can outweigh that state.", "The rest of the states lies in shells that aren't named, such as most elements' outer s, or in no orbital, as between the atoms. Most metals' empty p shells aren't projected on, so their neighbours' counts and shares take in part of that weight.", "The d shell of Eu is wide enough to take in part of the neighbours' states, so its weight in the filled states can be too high.", "These states are calculated without spin–orbit coupling, which would split Br 4p and Eu 4f.", "The remaining notes are on the crystal's structure and ground state.", "r²SCAN can make the volume of a compound of divalent Eu 5% too small.", "r²SCAN puts europium's filled 4f states too high, so the real gap may be much wider than r²SCAN's.", "r²SCAN+rVV10 can choose the wrong magnetic order, or give one to a crystal that really has none."], "caution": "The crystal's structure or ground state is in some doubt; see the notes after the results.", "structure": {"cell": {"a": 4.357, "b": 14.102, "c": 10.982}, "sites": [["K", "4c", 0, 0.2504, 0.25], ["Eu", "4a", 0, 0, 0], ["Br", "4c", 0, 0.9198, 0.25], ["Br", "8f", 0, 0.36, 0.562]], "relaxed_in": "r²SCAN+rVV10", "starting_structure": "a calculated one, made by putting other elements into a structure from the Materials Project or the Crystallography Open Database and relaxing it with the learned potential PET-OMat"}, "values": {"filled_shells": {"K 3p": {"electrons_per_atom": 6.0, "centre_eV": -15.35, "lower_mark_eV": -15.4, "upper_mark_eV": -15.3}, "Eu 5d": {"electrons_per_atom": 1.2, "centre_eV": null, "lower_mark_eV": null, "upper_mark_eV": -4.3}, "Eu 4f": {"electrons_per_atom": 7.0, "centre_eV": -0.1, "lower_mark_eV": -0.1, "upper_mark_eV": 0.0}, "Br 4p": {"electrons_per_atom": 5.5, "centre_eV": -4.59, "lower_mark_eV": -5.4, "upper_mark_eV": -3.9}}, "shares_within_0.3_eV_of_the_valence_band_top_percent": {"Eu 4f": 99, "Br 4p": 1}, "shares_within_0.3_eV_of_the_conduction_band_bottom_percent": {"Eu 5d": 78, "Br 4p": 4, "the rest": 18}, "shares_of_the_highest_filled_state_percent": {"Eu 4f": 97, "Br 4p": 3}, "shares_of_the_lowest_empty_state_percent": {"Eu 5d": 78, "Br 4p": 3, "the rest": 19}, "other_spins_edge_below_the_valence_band_top_eV": 3.64, "other_spins_edge_above_the_conduction_band_bottom_eV": 0.53, "top_and_bottom_have_opposite_spins": false}, "ground_state": {"method": "r²SCAN+rVV10", "program": "our DFT code", "energy_above_hull_meV_per_atom": 25, "magnetic_order": "ferromagnetic", "kind_of_order_is_decided_in_this_method": false}, "notes_on_the_results": {"notes": ["Part of Eu 5d lies far down, among the s bands, which pull its lower mark down to −16.7 eV, and can pull its centre too, which comes out at −6.86 eV, so neither is given as a value.", "The highest energy at which K 3p holds most of the states is −15.24 eV, and the next band begins 9.45 eV above that.", "The remaining notes are on the crystal's structure and ground state.", "Learned potentials relaxed some other structures of this formula and put them higher, and DFT didn't calculate them, so one may still be lower.", "The magnetic order is undecided, since the lowest states are too close to rank with confidence.", "The gap depends on the order: in r²SCAN+rVV10 and on the same k-points, another state, with opposed spins and no net moment, has a gap that is 0.11 eV wider."]}, "run_times": {"this_property": ["Our DFT code, r²SCAN+rVV10 single point with density of states (10 atoms, 108 k-points, 845-point k-mesh for the density of states, spin-polarised): 84 s on 16 vCPUs (Intel Xeon)."]}}